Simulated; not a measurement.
{"material": "amorphous SiO₂/largely crystalline HfO₂ with an oxide layer of 75% Nb and 25% La", "family": "dipole layers between amorphous silica and largely crystalline hafnia", "design": {"dopant": "Nb", "codopant": "La", "share": 25}, "added_cations_1e14_per_cm2": {"La": 1.81, "Nb": 5.44}, "method": "Learned potentials made this structure. NEP89 quenched the two films, and PET-MAD relaxed them, and then, with every mass set to 25 u, melted the middle of the stack at 5000 K, held it at 3200 K for 4.5 ps, cooled it to 1400 K in 9 ps and then to 100 K, and relaxed it. r²SCAN at 500 eV (PAW, Γ point, dipole correction) then relaxed it for up to 12 steps, towards 0.12 eV/Å. Atoms tagged 0 stayed where the potentials put them, and those tagged 2 moved as one body. The undoped stacks' and crystalline oxides' values were calculated beforehand in the DFT code, with the same PAW files. A threshold shift is the vacuum step of a blank, which is the same stack with a layer of HfO₂, less this stack's.", "check_against_measurements": "This method missed its check: for six elements, differences between mean shifts were 0.32 V off, where 0.25 was allowed and predicting no change gives 0.44. That supports a large change's direction, and not its size. The other quantities are unchecked. No measured shift was compared for Nb.", "limits": "There is no silicon channel, gate metal or fixed charge, and the layer was put at the interface by hand. The potentials have no explicit long-range electrostatics. PET-MAD's energies favour large dipoles more than r²SCAN's do, so it probably exaggerates differences between layers. The slab's free faces can set its gap. The melt's height is fixed by an assumed volume for each oxide, which the added thickness mostly repeats.", "note": "This is one small glass. Its step scatters from glass to glass by 0.6 to 1.2 V, depending on the layer, so only the mean of many is a prediction. A state's shares are as the DFT code divides it among the atoms, and another division would give other shares.", "zero_of_the_shifts": "The blank only adds HfO₂ to HfO₂, which should shift nothing, yet its vacuum step lies 0.26 ± 0.05 V from that of the stack with no layer, for an unknown cause. So the zero of these shifts is unsure by about that much, and those from the blank were mostly more negative than the measured ones. This layer's mean shift is negative from the blank and positive from the stack with no layer, so the calculation doesn't show which way it moves a threshold.", "threshold_shift_of_all_cells_V": {"mean": -0.256, "standard_error": 0.071, "cells": 127, "mean_from_the_stack_with_no_layer": 0.009}, "r2SCAN": {"vacuum_step_hafnia_less_silica_eV": -1.224, "slab_gap_eV": 3.586, "highest_filled_state_shares": {"O": 0.95, "Si": 0.0, "Hf": 0.04, "La": 0.0, "Nb": 0.01}, "lowest_empty_state_shares": {"O": 0.34, "Si": 0.02, "Hf": 0.03, "La": 0.01, "Nb": 0.6}, "threshold_shift_V": -0.142, "largest_force_left_eV_per_angstrom": 0.1, "dopants": {"La": {"effective_coordination_number": 4.96, "oxygen_bond_angstrom": 2.401, "share_of_its_oxygens_on_Si": 0.17, "share_of_its_oxygens_on_Hf": 0.58}, "Nb": {"effective_coordination_number": 4.68, "oxygen_bond_angstrom": 1.933, "share_of_its_oxygens_on_Si": 0.18, "share_of_its_oxygens_on_Hf": 0.75}}, "Si_O_Si_bridges": 44, "oxygens_on_one_Si": 8, "O_O_bonds": 0}, "structure_from_the_learned_potentials": {"cell_angstrom": [10.5, 10.5, 30.0], "elements": "O O O O O Si Si O Si Si Si Si O O O O O O Si O O O Si O Si Si O Si Si O O O O O O Si O O O O Si O O O O Si Si Si O O O Si Si Si O O O O O O O Si O O O Si O O Si Si O O Hf O O O Hf Hf O O O O Hf O O Hf O O Hf O Hf O O O Hf O O O O O Hf Hf O O O O O O O Hf O O O O O O O Hf Hf Hf Hf O O O O O Hf O O Hf Hf O O Hf Hf O O Hf Hf O Hf Hf O O O O O O La O O O La O O Nb O Nb O O O Nb O Nb O O Nb Nb O O", "tags": "00011101110100101100001110110011101000110001010010101100001001111000111112211211212111211122221112222112222221121112112221112222221211211211122111111111111111111111111111", "positions_angstrom": [[0.65, 7.372, 8.758], [7.923, 1.244, 8.986], [8.606, 9.774, 5.973], [1.739, 0.726, 11.599], [3.3, 9.695, 10.154], [7.663, 6.984, 10.116], [7.054, 9.508, 6.416], [6.567, 8.086, 10.473], [7.743, 2.852, 9.306], [7.64, 2.835, 14.069], [3.577, 5.791, 7.348], [3.553, 8.606, 11.346], [9.646, 9.429, 8.281], [1.666, 3.479, 5.421], [9.09, 7.675, 10.272], [0.365, 2.667, 7.519], [1.746, 4.699, 13.662], [1.652, 5.426, 11.15], [6.63, 6.561, 7.151], [2.725, 1.775, 7.043], [2.504, 6.864, 6.749], [7.392, 6.573, 8.596], [1.076, 9.777, 12.013], [7.12, 10.075, 15.027], [4.743, 2.922, 10.703], [6.426, 0.661, 8.724], [5.902, 0.184, 10.201], [8.478, 4.421, 11.674], [10.016, 9.482, 6.713], [9.395, 3.806, 5.648], [8.712, 3.356, 10.475], [7.675, 5.706, 11.098], [4.93, 9.054, 12.059], [0.58, 0.2, 6.53], [1.472, 4.847, 16.388], [1.262, 1.297, 7.532], [8.175, 3.65, 7.962], [7.003, 2.709, 5.722], [6.162, 3.02, 9.858], [4.122, 4.421, 10.834], [0.353, 3.848, 6.373], [1.536, 0.612, 8.961], [5.041, 6.431, 7.44], [10.463, 9.708, 13.184], [3.737, 4.37, 6.602], [4.729, 1.846, 13.69], [5.783, 1.675, 6.031], [3.136, 2.977, 6.037], [9.918, 4.687, 12.322], [4.432, 2.27, 5.304], [2.367, 8.847, 12.459], [7.929, 3.869, 6.375], [3.07, 5.597, 10.392], [2.593, 0.673, 10.186], [6.676, 9.743, 7.989], [6.801, 7.912, 6.246], [5.627, 1.62, 7.666], [6.175, 0.134, 5.59], [6.128, 2.274, 14.497], [0.434, 5.36, 6.989], [0.163, 8.031, 6.296], [10.214, 8.471, 9.466], [0.485, 9.241, 10.626], [5.013, 2.275, 12.162], [3.619, 7.086, 10.796], [0.928, 6.899, 7.202], [2.892, 5.455, 8.78], [7.207, 5.324, 6.264], [6.261, 9.465, 11.236], [0.825, 5.46, 12.556], [3.615, 1.93, 10.032], [0.446, 6.915, 13.112], [0.08, 7.975, 14.732], [1.554, 0.218, 22.683], [10.298, 8.323, 24.693], [8.715, 6.626, 19.066], [3.293, 2.583, 18.694], [3.301, 1.635, 23.166], [8.533, 9.004, 20.089], [5.097, 1.533, 18.932], [6.803, 0.265, 24.638], [8.506, 4.018, 18.993], [10.299, 6.883, 23.169], [6.814, 6.817, 21.04], [9.838, 9.863, 15.664], [5.161, 5.079, 17.158], [5.05, 7.998, 22.879], [10.275, 6.777, 21.062], [10.399, 8.147, 19.395], [4.526, 10.15, 16.804], [5.051, 9.471, 24.268], [8.562, 5.469, 22.683], [3.3, 0.266, 24.639], [8.547, 7.995, 22.881], [3.62, 9.505, 15.279], [5.766, 6.337, 18.728], [10.292, 1.37, 21.039], [6.797, 8.324, 24.696], [5.05, 2.749, 22.876], [6.802, 5.514, 24.638], [5.051, 4.221, 24.266], [8.676, 0.467, 20.264], [5.218, 8.108, 15.016], [10.303, 5.514, 24.643], [3.301, 5.516, 24.641], [3.301, 8.325, 24.694], [8.562, 0.218, 22.683], [1.553, 5.468, 22.684], [10.303, 0.263, 24.641], [1.459, 5.356, 20.567], [1.366, 8.958, 20.432], [8.551, 2.746, 22.881], [3.308, 6.294, 20.968], [7.818, 1.304, 18.669], [2.09, 7.878, 15.4], [1.55, 7.996, 22.882], [0.96, 8.524, 17.656], [5.174, 5.588, 20.565], [3.299, 6.886, 23.168], [6.798, 6.885, 23.169], [1.551, 9.471, 24.268], [6.388, 3.464, 17.355], [3.65, 3.443, 16.943], [3.452, 2.637, 14.278], [5.055, 0.222, 22.683], [10.303, 3.074, 24.69], [8.551, 9.47, 24.268], [6.799, 3.075, 24.692], [1.554, 2.746, 22.879], [1.553, 4.22, 24.268], [7.006, 7.889, 19.206], [3.303, 3.074, 24.693], [0.952, 6.301, 18.827], [1.417, 0.378, 20.363], [6.8, 1.636, 23.167], [2.066, 0.988, 18.513], [3.448, 6.382, 17.46], [8.554, 4.22, 24.268], [5.107, 0.366, 20.578], [3.273, 1.209, 20.925], [6.751, 3.003, 19.271], [10.302, 1.633, 23.166], [5.052, 5.471, 22.682], [10.255, 10.381, 18.92], [8.35, 3.543, 15.278], [10.249, 6.646, 16.12], [4.292, 5.233, 15.198], [6.752, 6.086, 16.201], [6.326, 0.892, 16.795], [6.905, 4.308, 20.852], [4.801, 4.04, 19.335], [2.119, 3.716, 19.748], [9.547, 4.378, 16.895], [8.528, 1.491, 13.69], [1.977, 0.102, 15.822], [2.835, 4.189, 15.16], [5.628, 9.192, 19.85], [1.715, 6.789, 17.049], [8.441, 8.022, 14.342], [6.818, 1.399, 21.0], [7.493, 9.848, 12.229], [8.687, 5.272, 20.529], [10.194, 4.299, 20.869], [8.492, 10.123, 13.841], [4.42, 0.314, 14.007], [10.486, 1.98, 16.805], [6.912, 7.837, 15.607], [0.522, 0.28, 16.959], [7.486, 3.764, 12.766], [7.153, 8.655, 17.3]]}, "structure_after_r2SCAN": {"cell_angstrom": [10.5, 10.5, 30.0], "elements": "O O O O O Si Si O Si Si Si Si O O O O O O Si O O O Si O Si Si O Si Si O O O O O O Si O O O O Si O O O O Si Si Si O O O Si Si Si O O O O O O O Si O O O Si O O Si Si O O Hf O O O Hf Hf O O O O Hf O O Hf O O Hf O Hf O O O Hf O O O O O Hf Hf O O O O O O O Hf O O O O O O O Hf Hf Hf Hf O O O O O Hf O O Hf Hf O O Hf Hf O O Hf Hf O Hf Hf O O O O O O La O O O La O O Nb O Nb O O O Nb O Nb O O Nb Nb O O", "tags": "00011101110100101100001110110011101000110001010010101100001001111000111112211211212111211122221112222112222221121112112221112222221211211211122111111111111111111111111111", "positions_angstrom": [[0.65, 7.372, 8.758], [7.923, 1.244, 8.986], [8.606, 9.774, 5.973], [1.742, 0.787, 11.572], [3.332, 9.764, 10.151], [7.66, 7.038, 10.104], [7.054, 9.508, 6.416], [6.593, 8.161, 10.48], [7.737, 2.858, 9.307], [7.64, 3.011, 14.075], [3.577, 5.791, 7.348], [3.573, 8.668, 11.336], [9.646, 9.429, 8.281], [1.666, 3.479, 5.421], [9.096, 7.704, 10.269], [0.365, 2.667, 7.519], [1.706, 4.854, 13.689], [1.671, 5.528, 11.163], [6.63, 6.561, 7.151], [2.725, 1.775, 7.043], [2.504, 6.864, 6.749], [7.392, 6.573, 8.596], [1.085, 9.838, 11.979], [7.125, 10.3, 15.008], [4.744, 2.989, 10.684], [6.426, 0.661, 8.724], [5.889, 0.229, 10.199], [8.476, 4.492, 11.645], [10.016, 9.482, 6.713], [9.395, 3.806, 5.648], [8.69, 3.381, 10.483], [7.659, 5.759, 11.071], [4.942, 9.109, 12.075], [0.58, 0.2, 6.53], [1.482, 5.108, 16.402], [1.262, 1.297, 7.532], [8.175, 3.65, 7.962], [7.003, 2.709, 5.722], [6.154, 3.058, 9.829], [4.139, 4.493, 10.831], [0.353, 3.848, 6.373], [1.536, 0.612, 8.961], [5.041, 6.431, 7.44], [10.457, 9.831, 13.135], [3.737, 4.37, 6.602], [4.739, 2.022, 13.69], [5.783, 1.675, 6.031], [3.136, 2.977, 6.037], [9.923, 4.773, 12.269], [4.432, 2.27, 5.304], [2.372, 8.91, 12.434], [7.929, 3.869, 6.375], [3.082, 5.661, 10.388], [2.607, 0.73, 10.172], [6.676, 9.743, 7.989], [6.801, 7.912, 6.246], [5.627, 1.62, 7.666], [6.175, 0.134, 5.59], [6.137, 2.443, 14.5], [0.434, 5.36, 6.989], [0.163, 8.031, 6.296], [10.227, 8.483, 9.465], [0.512, 9.261, 10.604], [5.029, 2.358, 12.144], [3.64, 7.157, 10.755], [0.928, 6.899, 7.202], [2.892, 5.455, 8.78], [7.207, 5.324, 6.264], [6.271, 9.534, 11.253], [0.806, 5.576, 12.546], [3.61, 2.001, 10.012], [0.394, 7.03, 13.091], [0.03, 8.14, 14.686], [1.514, 0.587, 22.657], [10.258, 8.692, 24.667], [8.669, 6.961, 19.043], [3.257, 2.898, 18.721], [3.261, 2.003, 23.14], [8.481, 9.339, 20.055], [5.068, 1.837, 18.9], [6.762, 0.633, 24.611], [8.491, 4.341, 18.991], [10.259, 7.252, 23.143], [6.769, 7.163, 21.016], [9.846, 10.086, 15.593], [5.15, 5.383, 17.133], [5.01, 8.366, 22.853], [10.233, 7.133, 21.035], [10.356, 8.493, 19.361], [4.476, 10.33, 16.824], [5.01, 9.84, 24.242], [8.521, 5.838, 22.657], [3.26, 0.634, 24.613], [8.507, 8.364, 22.855], [3.582, 9.713, 15.286], [5.725, 6.645, 18.708], [10.246, 1.713, 21.004], [6.756, 8.692, 24.67], [5.01, 3.118, 22.85], [6.762, 5.882, 24.612], [5.01, 4.589, 24.24], [8.633, 0.794, 20.243], [5.181, 8.337, 14.999], [10.263, 5.883, 24.617], [3.26, 5.884, 24.615], [3.261, 8.694, 24.667], [8.521, 0.586, 22.657], [1.513, 5.836, 22.658], [10.262, 0.632, 24.615], [1.433, 5.711, 20.553], [1.335, 9.296, 20.393], [8.511, 3.115, 22.855], [3.276, 6.637, 20.943], [7.782, 1.621, 18.645], [2.03, 8.128, 15.376], [1.51, 8.365, 22.856], [0.893, 8.826, 17.604], [5.138, 5.908, 20.543], [3.259, 7.254, 23.142], [6.758, 7.253, 23.143], [1.511, 9.839, 24.242], [6.358, 3.779, 17.347], [3.63, 3.709, 16.949], [3.507, 2.878, 14.273], [5.015, 0.59, 22.656], [10.262, 3.442, 24.664], [8.511, 9.838, 24.242], [6.759, 3.444, 24.666], [1.513, 3.115, 22.853], [1.513, 4.588, 24.242], [6.957, 8.215, 19.191], [3.263, 3.443, 24.666], [0.909, 6.64, 18.817], [1.371, 0.712, 20.334], [6.76, 2.005, 23.141], [2.023, 1.31, 18.482], [3.416, 6.68, 17.433], [8.514, 4.588, 24.241], [5.071, 0.704, 20.556], [3.234, 1.576, 20.88], [6.73, 3.332, 19.255], [10.262, 2.002, 23.14], [5.012, 5.839, 22.656], [10.217, 10.695, 18.902], [8.325, 3.763, 15.27], [10.228, 6.857, 16.117], [4.273, 5.496, 15.181], [6.74, 6.366, 16.195], [6.252, 1.122, 16.809], [6.881, 4.655, 20.835], [4.763, 4.328, 19.367], [2.067, 4.08, 19.709], [9.549, 4.586, 16.886], [8.553, 1.688, 13.691], [1.976, 0.392, 15.794], [2.847, 4.413, 15.17], [5.591, 9.533, 19.838], [1.677, 7.049, 17.04], [8.409, 8.224, 14.344], [6.779, 1.742, 20.976], [7.491, 9.986, 12.228], [8.658, 5.622, 20.514], [10.162, 4.658, 20.875], [8.505, 10.326, 13.83], [4.406, 0.499, 14.021], [10.435, 2.207, 16.759], [6.875, 8.112, 15.594], [0.517, 0.52, 16.915], [7.471, 3.901, 12.756], [7.106, 8.952, 17.284]]}, "run_times": ["melt and quench of 2 cells with the learned potential PET-MAD, 64 runs (170 atoms): 2,543 to 5,488 s each on 4 vCPUs (AMD EPYC, Intel Xeon).", "r²SCAN relaxation, 128 runs (170 atoms): 110 to 845 s each on 16 vCPUs (AMD EPYC, Intel Xeon).", "HSE06 single point, 4 runs (170 atoms): 463 to 545 s each on 16 vCPUs (AMD EPYC)."]}